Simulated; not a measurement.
{"material": "Ag(001) on Co-ended CoSi(111) (FeSi structure)", "family": "metal films on silicides and a germanide", "design": {"metal": "Ag(001)", "substrate": "CoSi(111):Co"}, "interface": "Ag(001) on Co-ended CoSi(111) (FeSi structure)", "metal_structure": "fcc", "model": "A clean film on a clean face, at 0 K. It is strained to a common cell with at least six of its atoms to a layer, and never to a smaller one or a multiple of that, even where the two lattices match, so it usually meets the face at many different sites. The work of adhesion is the work to part them, or twice the metal's surface energy if that is less. The contact angle follows from it by the Young–Dupré equation.", "method": "r²SCAN+rVV10 with PAW at 450 eV, in the DFT code. The learned potential PET-MAD searched for the face's reconstruction and the film's placing, and DFT relaxed the lowest that it found, with the ceramic's lower half held and the film's outer layers rigid. There is no dipole correction. Each material's crystal and surface energy, and an insulator's band edges, were calculated once beforehand, and aren't among this design's timed runs.", "check_against_measurements": {"summary": "No measurement of wetting was found for these crystals, so the values are unchecked. On insulating oxides and halides, the same method's changes were 0.73 J/m² off, against 0.84 for predicting none.", "properties": {}}, "warnings": ["This face's ending names its highest atoms, or an ionic crystal's highest cation, which needn't make up its whole outer plane."], "caution": "Some of these results are doubtful; see the notes after them.", "work_of_adhesion_J_per_m2": 2.12, "work_to_part_J_per_m2": 2.12, "work_to_part_before_sides_relax_J_per_m2": 2.38, "work_to_part_by_PET_MAD_J_per_m2": 1.68, "given_back_as_sides_relax_J_per_m2": {"film": 0.21, "ceramic": 0.05}, "contact_angle_degrees": 50, "metal_surface_energy_J_per_m2": 1.29, "ceramic_surface_energy_mean_of_both_faces_J_per_m2": 2.83, "first_layer_above_highest_ceramic_atom_angstrom": 1.62, "first_layer_to_nearest_ceramic_atom": {"Ag–Co": {"least_angstrom": 2.44, "mean_angstrom": 2.73, "film_atoms": 15, "film_atoms_near_the_least": 11, "near_means_within_angstrom": 0.35}, "Ag–Si": {"least_angstrom": 2.48, "mean_angstrom": 2.63, "film_atoms": 15, "film_atoms_near_the_least": 14, "near_means_within_angstrom": 0.35}}, "in_the_top_angstrom_of_a_cell_of_the_bare_face": "1 Co and 3 Si", "area_angstrom2": 132.7, "film_principal_strains": [0.052, 0.0123], "angle_as_laid_between_film_shortest_in_plane_bond_and_face_shortest_repeat_degrees": 13.9, "k_mesh": [3, 3, 1], "crystals": ["CoSi is indexed in P213, with a = 4.376 Å, as DFT relaxed it. It started from the Crystallography Open Database's entry 1010036, which PET-MAD relaxed first."], "structure_relaxed_by_PET_MAD": {"cell_angstrom": [[12.376, 0.0, 0.0], [-6.188, 10.718, 0.0], [0.0, 0.0, 28.474]], "elements": ["Co", "Co", "Co", "Co", "Si", "Si", "Si", "Si", "Si", "Si", "Si", "Si", "Si", "Si", "Si", "Si", "Co", "Co", "Co", "Co", "Co", "Co", "Co", "Co", "Co", "Co", "Co", "Co", "Si", "Si", "Si", "Si", "Co", "Co", "Co", "Co", "Si", "Si", "Si", "Si", "Si", "Si", "Si", "Si", "Si", "Si", "Si", "Si", "Co", "Co", "Co", "Co", "Co", "Co", "Co", "Co", "Co", "Co", "Co", "Co", "Si", "Si", "Si", "Si", "Co", "Co", "Co", "Co", "Si", "Si", "Si", "Si", "Si", "Si", "Si", "Si", "Si", "Si", "Si", "Si", "Co", "Co", "Co", "Co", "Co", "Co", "Co", "Co", "Co", "Co", "Co", "Co", "Si", "Si", "Si", "Si", "Co", "Co", "Co", "Co", "Si", "Si", "Si", "Si", "Si", "Si", "Si", "Si", "Si", "Si", "Si", "Si", "Co", "Co", "Co", "Co", "Co", "Co", "Co", "Co", "Co", "Co", "Co", "Co", "Si", "Si", "Si", "Si", "Ag", "Ag", "Ag", "Ag", "Ag", "Ag", "Ag", "Ag", "Ag", "Ag", "Ag", "Ag", "Ag", "Ag", "Ag", "Ag", "Ag", "Ag", "Ag", "Ag", "Ag", "Ag", "Ag", "Ag", "Ag", "Ag", "Ag", "Ag", "Ag", "Ag", "Ag", "Ag", "Ag", "Ag", "Ag", "Ag", "Ag", "Ag", "Ag", "Ag", "Ag", "Ag", "Ag", "Ag", "Ag", "Ag", "Ag", "Ag", "Ag", "Ag", "Ag", "Ag", "Ag", "Ag", "Ag", "Ag", "Ag", "Ag", "Ag", "Ag"], "positions_angstrom": [[0.087, 7.142, 15.216], [3.07, 1.675, 15.183], [6.099, 7.145, 15.141], [9.265, 1.922, 15.182], [-2.455, 10.381, 14.599], [0.639, 5.077, 14.587], [3.722, 10.519, 14.707], [6.806, 5.076, 14.675], [-2.062, 7.665, 14.675], [1.004, 2.298, 14.643], [4.066, 7.646, 14.588], [7.158, 2.283, 14.57], [-4.741, 8.716, 14.726], [-1.598, 3.398, 14.555], [1.533, 8.706, 14.579], [4.545, 3.31, 14.702], [-0.642, 9.303, 13.832], [2.415, 3.923, 13.848], [5.484, 9.348, 13.862], [8.586, 3.993, 13.792], [2.227, 6.633, 13.81], [5.303, 1.273, 13.84], [8.424, 6.658, 13.899], [11.508, 1.313, 13.858], [-1.53, 5.508, 13.826], [1.535, 0.08, 13.849], [4.631, 5.423, 13.856], [7.765, 0.123, 13.854], [0.006, 7.151, 13.018], [3.088, 1.77, 13.011], [6.192, 7.142, 12.998], [9.282, 1.797, 13.007], [-3.095, 8.922, 12.782], [-0.001, 3.573, 12.775], [3.104, 8.937, 12.777], [6.183, 3.565, 12.776], [-2.515, 6.81, 12.118], [0.583, 1.439, 12.111], [3.682, 6.8, 12.094], [6.768, 1.443, 12.101], [-5.229, 9.481, 12.12], [-2.134, 4.146, 12.087], [0.972, 9.496, 12.1], [4.056, 4.115, 12.113], [-1.542, 10.487, 12.102], [1.559, 5.132, 12.099], [4.643, 10.508, 12.117], [7.721, 5.148, 12.093], [-0.649, 5.736, 11.307], [2.44, 0.367, 11.311], [5.536, 5.728, 11.311], [8.635, 0.378, 11.31], [-0.893, 8.414, 11.307], [2.195, 3.05, 11.307], [5.292, 8.419, 11.314], [8.382, 3.059, 11.302], [1.552, 7.286, 11.305], [4.64, 1.92, 11.311], [7.738, 7.287, 11.315], [10.833, 1.929, 11.309], [-3.093, 8.932, 10.486], [0.002, 3.573, 10.482], [3.097, 8.934, 10.484], [6.186, 3.572, 10.483], [0.0, 0.0, 10.261], [-3.094, 5.359, 10.261], [6.188, 0.0, 10.261], [3.094, 5.359, 10.261], [0.584, 8.613, 9.543], [3.678, 3.254, 9.543], [6.772, 8.613, 9.543], [9.866, 3.254, 9.543], [0.979, 5.906, 9.544], [4.073, 0.547, 9.544], [7.167, 5.906, 9.544], [10.262, 0.547, 9.544], [-1.563, 6.917, 9.543], [1.531, 1.558, 9.543], [4.626, 6.917, 9.543], [7.72, 1.558, 9.543], [-3.764, 7.546, 8.772], [-0.67, 2.187, 8.772], [2.424, 7.546, 8.772], [5.518, 2.187, 8.772], [-3.959, 10.205, 8.772], [-0.865, 4.846, 8.772], [2.23, 10.205, 8.772], [5.324, 4.846, 8.772], [-1.558, 9.044, 8.772], [1.536, 3.684, 8.772], [4.63, 9.044, 8.772], [7.724, 3.684, 8.772], [-6.188, 10.718, 8.02], [-3.094, 5.359, 8.02], [0.0, 10.718, 8.02], [3.095, 5.359, 8.02], [0.0, 7.145, 7.8], [3.094, 1.786, 7.8], [6.189, 7.145, 7.8], [9.283, 1.786, 7.8], [-2.543, 10.386, 6.868], [0.551, 5.026, 6.868], [3.645, 10.386, 6.868], [6.739, 5.026, 6.868], [-2.11, 7.728, 6.869], [0.984, 2.369, 6.869], [4.078, 7.728, 6.869], [7.172, 2.369, 6.869], [-4.628, 8.682, 6.868], [-1.534, 3.323, 6.868], [1.56, 8.682, 6.868], [4.654, 3.323, 6.868], [-0.607, 9.322, 6.369], [2.487, 3.963, 6.369], [5.581, 9.322, 6.369], [8.675, 3.963, 6.369], [2.189, 6.583, 6.369], [5.283, 1.224, 6.369], [8.377, 6.583, 6.369], [11.471, 1.224, 6.369], [-1.581, 5.532, 6.368], [1.513, 0.172, 6.368], [4.607, 5.532, 6.368], [7.701, 0.172, 6.368], [0.001, 7.145, 5.5], [3.095, 1.786, 5.5], [6.189, 7.145, 5.5], [9.283, 1.786, 5.5], [7.731, 7.138, 16.977], [10.827, 7.271, 17.163], [9.15, 9.616, 16.895], [6.977, 11.385, 16.599], [5.015, 13.463, 16.957], [9.378, 4.909, 16.244], [15.033, 7.156, 16.682], [12.981, 9.35, 16.845], [11.323, 11.713, 16.694], [8.967, 14.174, 16.905], [12.963, 5.19, 17.077], [4.998, 9.16, 16.68], [15.237, 11.15, 17.149], [13.43, 13.743, 16.938], [17.473, 5.165, 16.71], [7.105, 5.1, 18.88], [10.98, 5.038, 18.935], [9.097, 7.281, 19.195], [7.045, 9.389, 18.848], [5.046, 11.4, 18.89], [2.945, 13.584, 18.932], [15.295, 5.26, 18.945], [13.133, 7.297, 18.929], [11.109, 9.518, 18.952], [9.089, 11.713, 18.778], [7.007, 13.69, 18.928], [17.447, 7.202, 18.758], [15.308, 9.162, 18.936], [13.151, 11.533, 18.916], [11.158, 13.776, 18.83], [7.021, 7.253, 20.937], [11.146, 7.253, 20.937], [9.084, 9.396, 20.937], [7.021, 11.54, 20.937], [4.958, 13.684, 20.937], [9.084, 5.109, 20.937], [15.272, 7.253, 20.937], [13.209, 9.396, 20.937], [11.146, 11.54, 20.937], [9.084, 13.684, 20.937], [13.209, 5.109, 20.937], [4.958, 9.396, 20.937], [15.272, 11.54, 20.937], [13.209, 13.684, 20.937], [17.334, 5.109, 20.937], [7.021, 5.109, 22.974], [11.146, 5.109, 22.974], [9.084, 7.253, 22.974], [7.021, 9.396, 22.974], [4.958, 11.54, 22.974], [2.896, 13.684, 22.974], [15.272, 5.109, 22.974], [13.209, 7.253, 22.974], [11.146, 9.396, 22.974], [9.084, 11.54, 22.974], [7.021, 13.684, 22.974], [17.334, 7.253, 22.974], [15.272, 9.396, 22.974], [13.209, 11.54, 22.974], [11.146, 13.684, 22.974]]}, "structure_relaxed_by_DFT": {"cell_angstrom": [[12.376, 0.0, 0.0], [-6.188, 10.718, 0.0], [0.0, 0.0, 28.474]], "elements": ["Co", "Co", "Co", "Co", "Si", "Si", "Si", "Si", "Si", "Si", "Si", "Si", "Si", "Si", "Si", "Si", "Co", "Co", "Co", "Co", "Co", "Co", "Co", "Co", "Co", "Co", "Co", "Co", "Si", "Si", "Si", "Si", "Co", "Co", "Co", "Co", "Si", "Si", "Si", "Si", "Si", "Si", "Si", "Si", "Si", "Si", "Si", "Si", "Co", "Co", "Co", "Co", "Co", "Co", "Co", "Co", "Co", "Co", "Co", "Co", "Si", "Si", "Si", "Si", "Co", "Co", "Co", "Co", "Si", "Si", "Si", "Si", "Si", "Si", "Si", "Si", "Si", "Si", "Si", "Si", "Co", "Co", "Co", "Co", "Co", "Co", "Co", "Co", "Co", "Co", "Co", "Co", "Si", "Si", "Si", "Si", "Co", "Co", "Co", "Co", "Si", "Si", "Si", "Si", "Si", "Si", "Si", "Si", "Si", "Si", "Si", "Si", "Co", "Co", "Co", "Co", "Co", "Co", "Co", "Co", "Co", "Co", "Co", "Co", "Si", "Si", "Si", "Si", "Ag", "Ag", "Ag", "Ag", "Ag", "Ag", "Ag", "Ag", "Ag", "Ag", "Ag", "Ag", "Ag", "Ag", "Ag", "Ag", "Ag", "Ag", "Ag", "Ag", "Ag", "Ag", "Ag", "Ag", "Ag", "Ag", "Ag", "Ag", "Ag", "Ag", "Ag", "Ag", "Ag", "Ag", "Ag", "Ag", "Ag", "Ag", "Ag", "Ag", "Ag", "Ag", "Ag", "Ag", "Ag", "Ag", "Ag", "Ag", "Ag", "Ag", "Ag", "Ag", "Ag", "Ag", "Ag", "Ag", "Ag", "Ag", "Ag", "Ag"], "positions_angstrom": [[0.095, 7.145, 15.212], [3.07, 1.659, 15.171], [6.091, 7.139, 15.119], [9.253, 1.932, 15.176], [-2.469, 10.376, 14.569], [0.632, 5.089, 14.556], [3.72, 10.533, 14.689], [6.786, 5.078, 14.641], [-2.053, 7.671, 14.648], [1.018, 2.289, 14.599], [4.068, 7.65, 14.562], [7.159, 2.293, 14.544], [-4.739, 8.689, 14.695], [-1.612, 3.395, 14.535], [1.529, 8.698, 14.543], [4.537, 3.301, 14.685], [-0.643, 9.301, 13.831], [2.416, 3.916, 13.856], [5.483, 9.353, 13.864], [8.581, 3.998, 13.794], [2.222, 6.633, 13.81], [5.295, 1.274, 13.84], [8.424, 6.652, 13.9], [11.506, 1.315, 13.863], [-1.532, 5.514, 13.837], [1.523, 0.068, 13.858], [4.627, 5.421, 13.847], [7.77, 0.131, 13.863], [0.003, 7.153, 13.005], [3.09, 1.766, 12.996], [6.192, 7.14, 12.978], [9.283, 1.797, 12.996], [-3.1, 8.923, 12.775], [-0.002, 3.576, 12.775], [3.106, 8.939, 12.776], [6.183, 3.568, 12.766], [-2.519, 6.806, 12.107], [0.576, 1.435, 12.1], [3.676, 6.797, 12.081], [6.762, 1.437, 12.092], [-5.235, 9.486, 12.103], [-2.136, 4.151, 12.078], [0.97, 9.504, 12.092], [4.051, 4.117, 12.099], [-1.538, 10.487, 12.088], [1.566, 5.132, 12.09], [4.647, 10.511, 12.106], [7.725, 5.148, 12.075], [-0.645, 5.732, 11.306], [2.442, 0.362, 11.307], [5.538, 5.722, 11.304], [8.638, 0.375, 11.308], [-0.9, 8.414, 11.302], [2.187, 3.047, 11.305], [5.282, 8.416, 11.308], [8.374, 3.058, 11.301], [1.554, 7.296, 11.302], [4.641, 1.927, 11.305], [7.739, 7.295, 11.308], [10.834, 1.94, 11.305], [-3.094, 8.93, 10.489], [0.001, 3.572, 10.487], [3.095, 8.934, 10.488], [6.185, 3.57, 10.486], [0.0, 0.0, 10.261], [-3.094, 5.359, 10.261], [6.188, 0.0, 10.261], [3.094, 5.359, 10.261], [0.584, 8.613, 9.543], [3.678, 3.254, 9.543], [6.772, 8.613, 9.543], [9.866, 3.254, 9.543], [0.979, 5.906, 9.544], [4.073, 0.547, 9.544], [7.167, 5.906, 9.544], [10.262, 0.547, 9.544], [-1.563, 6.917, 9.543], [1.531, 1.558, 9.543], [4.626, 6.917, 9.543], [7.72, 1.558, 9.543], [-3.764, 7.546, 8.772], [-0.67, 2.187, 8.772], [2.424, 7.546, 8.772], [5.518, 2.187, 8.772], [-3.959, 10.205, 8.772], [-0.865, 4.846, 8.772], [2.23, 10.205, 8.772], [5.324, 4.846, 8.772], [-1.558, 9.044, 8.772], [1.536, 3.684, 8.772], [4.63, 9.044, 8.772], [7.724, 3.684, 8.772], [-6.188, 10.718, 8.02], [-3.094, 5.359, 8.02], [0.0, 10.718, 8.02], [3.095, 5.359, 8.02], [0.0, 7.145, 7.8], [3.094, 1.786, 7.8], [6.189, 7.145, 7.8], [9.283, 1.786, 7.8], [-2.543, 10.386, 6.868], [0.551, 5.026, 6.868], [3.645, 10.386, 6.868], [6.739, 5.026, 6.868], [-2.11, 7.728, 6.869], [0.984, 2.369, 6.869], [4.078, 7.728, 6.869], [7.172, 2.369, 6.869], [-4.628, 8.682, 6.868], [-1.534, 3.323, 6.868], [1.56, 8.682, 6.868], [4.654, 3.323, 6.868], [-0.607, 9.322, 6.369], [2.487, 3.963, 6.369], [5.581, 9.322, 6.369], [8.675, 3.963, 6.369], [2.189, 6.583, 6.369], [5.283, 1.224, 6.369], [8.377, 6.583, 6.369], [11.471, 1.224, 6.369], [-1.581, 5.532, 6.368], [1.513, 0.172, 6.368], [4.607, 5.532, 6.368], [7.701, 0.172, 6.368], [0.001, 7.145, 5.5], [3.095, 1.786, 5.5], [6.189, 7.145, 5.5], [9.283, 1.786, 5.5], [7.606, 7.2, 17.032], [10.823, 7.29, 17.121], [9.108, 9.623, 16.859], [6.976, 11.488, 16.65], [4.941, 13.53, 16.963], [9.301, 4.998, 16.222], [15.065, 7.138, 16.669], [13.026, 9.347, 16.825], [11.309, 11.668, 16.698], [8.994, 14.149, 16.903], [12.992, 5.174, 17.043], [5.043, 9.195, 16.662], [15.246, 11.158, 17.136], [13.427, 13.697, 16.928], [17.47, 5.151, 16.695], [7.092, 5.082, 18.82], [10.983, 5.043, 18.85], [9.11, 7.273, 19.128], [7.029, 9.41, 18.8], [5.031, 11.419, 18.838], [2.927, 13.607, 18.889], [15.303, 5.26, 18.879], [13.142, 7.29, 18.853], [11.112, 9.513, 18.865], [9.097, 11.689, 18.746], [7.012, 13.663, 18.856], [17.446, 7.202, 18.703], [15.315, 9.148, 18.864], [13.156, 11.529, 18.868], [11.16, 13.752, 18.772], [7.026, 7.247, 20.823], [11.152, 7.247, 20.823], [9.089, 9.391, 20.823], [7.026, 11.534, 20.823], [4.963, 13.678, 20.823], [9.089, 5.103, 20.823], [15.277, 7.247, 20.823], [13.214, 9.391, 20.823], [11.152, 11.534, 20.823], [9.089, 13.678, 20.823], [13.214, 5.103, 20.823], [4.963, 9.391, 20.823], [15.277, 11.534, 20.823], [13.214, 13.678, 20.823], [17.34, 5.103, 20.823], [7.026, 5.103, 22.861], [11.152, 5.103, 22.861], [9.089, 7.247, 22.861], [7.026, 9.391, 22.861], [4.963, 11.534, 22.861], [2.901, 13.678, 22.861], [15.277, 5.103, 22.861], [13.214, 7.247, 22.861], [11.152, 9.391, 22.861], [9.089, 11.534, 22.861], [7.026, 13.678, 22.861], [17.34, 7.247, 22.861], [15.277, 9.391, 22.861], [13.214, 11.534, 22.861], [11.152, 13.678, 22.861]]}, "notes_on_the_results": {"known_limit": "The work to part is the strained film's, while the metal's surface energy is the unstrained one. The contact angle, the cap on the work of adhesion and any interface energy therefore mix the two, and may be biased where the strain changes the film's area by over 5%, as it does in this cell. The size of that bias wasn't calculated. "}, "run_times": ["search of a film's placings with PET-MAD (188 atoms): 129 s on 16 vCPUs (Intel Xeon).", "r²SCAN+rVV10 relaxation of a slab (188 atoms): 583 s on 60 vCPUs (Intel Xeon).", "r²SCAN+rVV10 relaxation of a slab, 4 runs (60 to 128 atoms): 121 to 955 s each on 16 vCPUs (AMD EPYC, Intel Xeon)."]}